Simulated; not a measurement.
{"formula": "AgTiTeO6", "space_group": "C2/c", "property": "relaxed structure and formation energy", "method": {"name": "r²SCAN", "program": "dft", "known_error": "On oxides and halides in our tests, it missed measured formation enthalpies by 0.07 eV per atom and volumes by 1% on average. Its competing phases and elements may have used any of our builds. Put on one zero, their energies agreed within 0.13 meV per atom in nine of ten, but about one magnetic run in fifty ended in another state."}, "notes": ["A learned potential took the relaxation's first steps, and DFT finished it. No distortion of lower symmetry was looked for, except any that an order of spins or orbitals brings, so the crystal may be unstable against one.", "The values with spin–orbit coupling rest on a further run, with no atom moved and the spins started along c. All the others leave it out.", "The hull is built from a list of measured and predicted phases of these elements, in the same method. Most of those were relaxed by a learned potential and then loosely by DFT, which in a few left the potential's cell as it was.", "In our tests the cohesive energies of 22 transition metals missed by 0.4 eV per atom on average, and a compound carries its elements' errors in proportion.", "A label such as O1 counts that element's sites, in the structure's order.", "Our list of phases has no other structure of this formula, so none was compared.", "Its gap is called direct or indirect in the zone of the magnetic cell, which is twice as large as the crystal's primitive cell and folds its bands.", "r²SCAN can choose the wrong magnetic order, or give one to a crystal that really has none."], "caution": "Some of these results are doubtful; see the notes after them.", "structure": {"cell": {"a": 5.06, "b": 9.23, "c": 9.566, "beta": 92.05}, "sites": [["Ag", "4a", 0, 0, 0], ["Ti", "4e", 0, 0.3036, 0.25], ["Te", "4e", 0, 0.6323, 0.25], ["O", "8f", 0.1462, 0.472, 0.3573], ["O", "8f", 0.193, 0.1524, 0.3649], ["O", "8f", 0.1943, 0.2274, 0.8571]], "relaxed_in": "r²SCAN", "before_relaxation": {"source": "a calculated one from the Alexandria database", "space_group": "P-31c", "cell": {"a": 5.25, "c": 9.634}, "sites": [["Ag", "2b", 0, 0, 0], ["Ti", "2c", "1/3", "2/3", 0.25], ["Te", "2d", "2/3", "1/3", 0.25], ["O", "12i", 0.0039, 0.3728, 0.6403]]}}, "values": {"formation_energy_eV_per_atom": -1.563, "energy_above_hull_meV_per_atom": 28, "cohesive_energy_eV_per_atom": 4.55, "band_gap_eV": 0.58, "gap_is_direct": false, "least_direct_gap_eV": 0.67, "density_g_per_cm3": 5.64, "volume_Å3_per_atom": 12.4, "magnetic_order": "antiferromagnetic", "kind_of_order_is_decided_in_this_method": true, "net_moment_μB_per_formula_unit": 0.0, "formation_energy_with_spin_orbit_eV_per_atom": -1.556, "band_gap_with_spin_orbit_eV": 0.57, "dimensions_of_bonding": 3, "is_polar": false, "nearest_neighbours_Å": {"Te–O": 1.9, "Ti–O": 1.91, "Ag–O": 2.17}, "neighbours": {"Ag": "6 O (2 at 2.17, 2 at 2.23 and 2 at 2.71 Å) [AgO₆ octahedron, uneven bonds, angles 84 to 96°; 2 more O at 3.23 Å]", "Ti": "6 O (2 at 1.91, 2 at 1.99 and 2 at 2.01 Å) [TiO₆ octahedron, angles 77 to 98°]", "Te": "6 O (2 at 1.90, 2 at 1.93 and 2 at 1.94 Å) [TeO₆ octahedron, angles 80 to 94°]", "O1": "1 Te at 1.93 Å, 1 Ti at 1.99 Å and 1 Ag at 2.23 Å", "O2": "1 Te at 1.94 Å, 1 Ti at 2.01 Å and 1 Ag at 2.17 Å", "O3": "1 Te at 1.90 Å, 1 Ti at 1.91 Å (Te–O–Ti 103°) and 1 Ag at 2.71 Å"}, "shortest_distances_of_other_pairs_Å": {"Ag–Ti": 3.68}, "lowest_mixture_of_other_formulas": [{"formula": "AgTeO4", "space_group": "P2_1/c", "share_of_atoms": 0.667, "formation_energy_eV_per_atom": -0.724, "structure_is_by_analogy": true}, {"formula": "TiO2", "space_group": "I4_1/amd", "share_of_atoms": 0.333, "formation_energy_eV_per_atom": -3.326, "structure_is_from": "the Materials Project"}], "energy_above_that_mixture_meV_per_atom": 28}, "notes_on_the_results": {"notes": ["The crystal's relaxation began in space group P-31c with 18 atoms in the primitive cell, and didn't keep that symmetry.", "Through its 6 O, Ag shares corners with 6 Ti and 6 Te. Through its 6 O, Ti shares edges with 3 Te, and corners with 6 Ag. Through its 6 O, Te shares edges with 3 Ti, and corners with 6 Ag.", "The formation energy is relative to fcc Ag, ω-Ti (lower in r²SCAN than its usual form), trigonal Te and O₂ molecules.", "The TiO₂ in the mixture lies 14 meV per atom below its usual form, which is in space group P4_2/mnm (COD 9001681).", "Against the structure on which the magnetic orders were first compared, the lowest one's relaxation strains the crystal by up to 3.1% and shifts atoms by up to 0.38 Å.", "Without a U, the gap in r²SCAN of a compound with moments on an open d shell can be several times too narrow."]}, "run_times": {"relaxation_and_ground_state": ["The learned potential PET-MAD, first guess at the structure, which DFT may not use (18 atoms): 17 s on 4 vCPUs (AMD EPYC).", "r²SCAN single point, 6 runs (18 atoms): from 14 s (48 k-points, spin-polarised) to 35 s (150 k-points, spin-polarised, light settings) on 4 vCPUs (AMD EPYC), summing to 2.1 min.", "r²SCAN single point, 22 runs (spin-polarised): from 6 s (18 atoms, 192 k-points, light settings) to 5.0 min (72 atoms, 192 k-points) on 16 vCPUs, summing to 26 min.", "r²SCAN relaxation, 4 runs (spin-polarised): from 16 s (18 atoms, 196 k-points, 6 steps) to 20 min (72 atoms, 192 k-points, 11 steps) on 16 vCPUs (AMD EPYC), summing to 33 min.", "r²SCAN single point with band energies, 4 runs (36 atoms, spin-polarised): from 31 s (45 k-points, bands at 18 k-points) to 6.7 min (384 k-points, bands at 37 k-points) on 16 vCPUs, summing to 12 min.", "r²SCAN+SOC single point with band energies (36 atoms, 45 k-points, bands at 18 k-points): 7.3 min on 16 vCPUs (AMD EPYC).", "Together these used 21 vCPU-hours."]}}